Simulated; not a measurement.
{"formula": "HfTiBi4", "space_group": "I422", "property": "electric field gradients and quadrupole couplings", "method": {"name": "r²SCAN+rVV10", "program": "dft", "known_error": "In our tests on 74 crystals, 83 quadrupole couplings of various elements lay typically 10% from the measured ones, and within 25% four times in five, though small ones can be far off."}, "notes": ["The gradients are for atoms at rest. Vzz is the tensor's principal value of largest size. A coupling is the size of eQVzz/h, for the isotope's tabulated quadrupole moment Q (Stone, IAEA, INDC(NDS)-0833, 2021, and for Bi arXiv:2503.19488). The gradients are calculated with harder PAW data than usual, which can change the gradients at elements other than Bi by about a tenth.", "Spin–orbit coupling is left out, which can move the gradients at and beside Hf and Bi. In our tests it moved some heavy elements' by next to nothing, and Bi's in Bi₂Se₃ by over half."], "caution": "Some of these results are doubtful; see the notes after them.", "values": {"sites": {"Hf": {"Vzz_1e21_V_per_m2": -11.0, "asymmetry": 0.0, "isotope": "177Hf", "quadrupole_coupling_size_MHz": 895, "highest_NQR_line_MHz": 192}, "Ti": {"Vzz_1e21_V_per_m2": -3.56, "asymmetry": 0.0, "isotope": "49Ti", "quadrupole_coupling_size_MHz": 21.3, "highest_NQR_line_MHz": 4.56}, "Bi": {"Vzz_1e21_V_per_m2": -47.9, "asymmetry": 0.47, "Vzz_axis": "at 28° to its shortest bond (to Hf)", "isotope": "209Bi", "quadrupole_coupling_size_MHz": 489, "highest_NQR_line_MHz": 80.0}}}, "structure": {"cell": {"a": 7.053, "c": 6.012}, "sites": [["Hf", "2a", 0, 0, 0], ["Ti", "2b", 0, 0, 0.5], ["Bi", "8j", 0.1545, 0.6545, 0.25]], "relaxed_in": "r²SCAN+rVV10", "starting_structure": "a calculated one from the Open Quantum Materials Database"}, "ground_state": {"method": "r²SCAN+rVV10", "program": "dft", "energy_above_hull_meV_per_atom": 9, "magnetic_order": "none"}, "notes_on_the_results": {"notes": ["By Löwdin's projections, Bi's p orbital along the axis of Vzz holds 1.25 electrons, and the two across it 1.06 each on average. These counts move charge from anions to cations, so they compare only between sites with like neighbours, and to about 0.03 electron. In our tests an imbalance of under 0.2 electron followed the gradient poorly.", "At Hf and Ti, a coarser mesh of k-points may change the gradient by up to a quarter, or by 0.04 × 10²¹ V/m² where it is small.", "The remaining notes are on the crystal's structure and ground state.", "Spin–orbit coupling takes the ground state's density of states at the Fermi level from 0.36 to 0.53 per eV per atom. So large a change may come from a sharp peak, and is then unreliable."]}, "run_times": {"this_property": ["r²SCAN+rVV10 single point with electric field gradients (6 atoms, 14×14×14 k-mesh, 800 eV cutoff): 55 s on 16 vCPUs (AMD EPYC).", "r²SCAN+rVV10 single point with electric field gradients (6 atoms, 11×11×11 k-mesh, 800 eV cutoff): 98 s on 4 vCPUs (AMD EPYC).", "r²SCAN+rVV10 single point (6 atoms, 576 k-points): 35 s on 4 vCPUs (AMD EPYC).", "Together these used 24 vCPU-minutes."]}}